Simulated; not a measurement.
{"formula": "Y8InSb3Te4", "space_group": "R-3m", "property": "electric field gradients and quadrupole couplings", "method": {"name": "r²SCAN+rVV10", "program": "dft", "known_error": "In our tests on 74 crystals, 83 quadrupole couplings of various elements lay typically 10% from the measured ones, and within 25% four times in five, though small ones can be far off."}, "notes": ["The gradients are for atoms at rest. Vzz is the tensor's principal value of largest size. A coupling is the size of eQVzz/h, for the isotope's tabulated quadrupole moment Q (Stone, IAEA, INDC(NDS)-0833, 2021). A site's number counts its element's sites in the structure's order.", "Spin–orbit coupling is left out, which can move the gradients at and beside In, Sb and Te. In our tests it moved some heavy elements' by next to nothing, and Bi's in Bi₂Se₃ by over half."], "caution": "Some of these results are doubtful; see the notes after them.", "values": {"sites": {"Y1": {"Vzz_1e21_V_per_m2": 0.37, "asymmetry": 0.0}, "Y2": {"Vzz_1e21_V_per_m2": -1.67, "asymmetry": 0.16}, "In": {"Vzz_1e21_V_per_m2": null}, "Sb": {"Vzz_1e21_V_per_m2": 1.85, "asymmetry": 0.72, "Vzz_axis": "at 48° to its shortest bond (to Y)", "isotope": "121Sb", "quadrupole_coupling_size_MHz": 24.3, "highest_NQR_line_MHz": 6.74}, "Te1": {"Vzz_1e21_V_per_m2": -1.96, "asymmetry": 0.0}, "Te2": {"Vzz_1e21_V_per_m2": -2.98, "asymmetry": 0.67}}}, "structure": {"cell": {"a": 8.73, "c": 21.434}, "sites": [["Y", "6c", 0, 0, 0.2541], ["Y", "18h", 0.1641, 0.8359, 0.079], ["In", "3a", 0, 0, 0], ["Sb", "9e", 0.5, 0, 0], ["Te", "3b", 0, 0, 0.5], ["Te", "9d", 0.5, 0, 0.5]], "relaxed_in": "r²SCAN+rVV10", "starting_structure": "a calculated one from the Alexandria database"}, "ground_state": {"method": "r²SCAN+rVV10", "program": "dft", "energy_above_hull_meV_per_atom": 12, "magnetic_order": "none"}, "notes_on_the_results": {"notes": ["In 10²¹ V/m², Vzz comes out as −0.13 (asymmetry 0.00) at In. That isn't given as a value, since it changes much with the k-points.", "At Sb, a coarser mesh of k-points changes the gradient by 6%.", "By Löwdin's projections, Sb's p orbital along the axis of Vzz holds 1.35 electrons, and the two across it 1.33 each on average. These counts move charge from anions to cations, so they compare only between sites with like neighbours, and to about 0.03 electron. In our tests an imbalance of under 0.2 electron followed the gradient poorly.", "At Y1, Y2, Te1 and Te2, a coarser mesh of k-points may change the gradient by up to a quarter, or by 0.04 × 10²¹ V/m² where it is small."]}, "run_times": {"this_property": ["r²SCAN+rVV10 single point with electric field gradients, 2 runs (16 atoms): 15 s (6×6×6 k-mesh) and 19 s (432 k-points) on 16 vCPUs (AMD EPYC).", "r²SCAN+rVV10 single point (16 atoms, 8×8×8 k-mesh): 43 s on 16 vCPUs (AMD EPYC).", "Together these used 21 vCPU-minutes."]}}